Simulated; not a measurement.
{"formula": "Co14Al", "space_group": "P4_2/mnm", "property": "relaxed structure and formation energy", "method": {"name": "r²SCAN", "program": "dft", "known_error": "On magnetic metals in our tests, it missed measured formation enthalpies by 0.08 eV per atom and volumes by 2% on average. Its competing phases and elements may have used any of our builds. Put on one zero, their energies agreed within 0.13 meV per atom in nine of ten, but about one magnetic run in fifty ended in another state."}, "notes": ["A learned potential took the relaxation's first steps, and DFT finished it. No distortion of lower symmetry was looked for, except any that an order of spins or orbitals brings, so the crystal may be unstable against one.", "The hull is built from a list of measured and predicted phases of these elements, in the same method. Most of those were relaxed by a learned potential and then loosely by DFT, which in a few left the potential's cell as it was.", "In our tests the cohesive energies of 22 transition metals missed by 0.4 eV per atom on average, and a compound carries its elements' errors in proportion.", "The states at the Fermi level are averaged over about 0.1 eV.", "A label such as Co1 counts that element's sites, in the structure's order.", "The formation energy is relative to ferromagnetic fcc Co (lower in r²SCAN than its usual form) and fcc Al.", "Our list of phases has no other structure of this formula, so none was compared.", "r²SCAN puts the magnetic metals Cr, Fe and Co too low in energy beside many of their compounds, so one that has been made can seem unstable, most of all where that element is among its competing phases. In our tests, the formation energies of CoSb, Co₂P, Zr₂Co, HfCo₂, FeGe, FeSi and Cr₃Si lay about 0.1 to 0.2 eV per atom above measured ones, but those of Pt's alloys with Cr or Fe (CrPt₃, FePt, FePt₃ and Fe₃Pt) lay about as far below.", "r²SCAN can give a metal moments that are too large, or that the real one lacks, and can choose the wrong order."], "values": {"formation_energy_eV_per_atom": 0.022, "energy_above_hull_meV_per_atom": 94, "cohesive_energy_eV_per_atom": 4.63, "band_gap_eV": 0.0, "states_at_fermi_level_per_eV_per_atom": 0.92, "unenhanced_sommerfeld_coefficient_mJ_per_K2_per_mol_of_atoms": 2.16, "density_g_per_cm3": 8.56, "volume_Å3_per_atom": 11.02, "magnetic_order": "ferromagnetic", "kind_of_order_is_decided_in_this_method": true, "net_moment_μB_per_formula_unit": 25.13, "dimensions_of_bonding": 3, "is_polar": false, "nearest_neighbours_Å": {"Co–Co": 2.25, "Co–Al": 2.36}, "neighbours": {"Co1": "13 Co (3 at 2.35 to 2.38 and 10 at 2.70 to 2.87 Å) and 2 Al at 2.55 Å", "Co2": "11 Co at 2.36 to 2.70 Å and 1 Al at 2.36 Å [icosahedron]", "Co3": "14 Co at 2.35 to 2.82 Å", "Co4": "13 Co at 2.25 to 2.87 Å and 1 Al at 2.49 Å", "Al": "12 Co (4 at 2.36, 4 at 2.49 and 4 at 2.55 Å) [icosahedron]"}, "lowest_mixture_of_other_formulas": [{"formula": "Co", "share_of_atoms": 0.867}, {"formula": "CoAl", "space_group": "Pm-3m", "share_of_atoms": 0.133, "formation_energy_eV_per_atom": -0.537, "structure_is_from": "the Materials Project"}], "energy_above_that_mixture_meV_per_atom": 94}, "structure": {"cell": {"a": 8.554, "c": 4.519}, "sites": [["Co", "4f", 0.4017, 0.4017, 0], ["Co", "8i", 0.0674, 0.7319, 0], ["Co", "8i", 0.1342, 0.4639, 0], ["Co", "8j", 0.1836, 0.1836, 0.2508], ["Al", "2a", 0, 0, 0]], "relaxed_in": "r²SCAN", "before_relaxation": {"source": "a calculated one from the Open Quantum Materials Database", "space_group": "P4_2/mnm", "cell": {"a": 8.563, "c": 4.515}, "sites": [["Co", "4f", 0.4007, 0.4007, 0], ["Co", "8i", 0.0678, 0.733, 0], ["Co", "8i", 0.1339, 0.4642, 0], ["Co", "8j", 0.1841, 0.1841, 0.2507], ["Al", "2a", 0, 0, 0]]}}, "run_times": {"relaxation_and_ground_state": ["The learned potential PET-OMat, first guess at the structure, which DFT may not use (30 atoms): 12 s on 4 vCPUs (AMD EPYC).", "r²SCAN single point, 32 runs: from 24 s (30 atoms, 45 k-points, spin-polarised) to 16 min (60 atoms, 96 k-points, spin-polarised, light settings) on 4 vCPUs, summing to 1.7 h.", "r²SCAN relaxation, 3 runs (30 atoms, 108 k-points, spin-polarised): from 70 s (6 steps) to 11 min (9 steps) on 4 vCPUs, summing to 15 min.", "r²SCAN single point with band energies (30 atoms, 252 k-points, bands at 93 k-points, spin-polarised): 6 s on one H100 GPU.", "Together these used 7.7 vCPU-hours and 6 s of an H100."]}}